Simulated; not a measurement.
{"formula": "Ca2Ir2InGe3", "space_group": "Cm", "property": "Bader charges", "method": {"name": "r²SCAN, with Bader's analysis of the density", "program": "our DFT code", "known_error": "In our tests on over 100 crystals, our DFT code's and VASP's mean charges of an element differed by 0.01 e in the median, and by about 0.3 e at most, in perchlorates, where our DFT code's match a calculation with all the electrons."}, "notes": ["Sites are numbered by element in the order of the structure's list, and are given only where an element's atoms differ by 0.05 e or more.", "A Bader charge is not an oxidation state: in a salt it's usually smaller, and in an alloy it also counts how the atoms share the space.", "Our own script averages the atoms' charges, and gives any maximum of the density on a bond between two like atoms of a non-metal or metalloid to those atoms.", "Electrons between the atoms, as in an electride, count as an atom's unless the density has a maximum there.", "The values leave out spin–orbit coupling."], "values": {"mean_charges_e": {"Ca": 1.39, "Ir": -1.37, "In": 0.17, "Ge": -0.07}, "charges_of_unlike_sites_e": {"Ir1": -1.32, "Ir2": -1.41, "Ge1": -0.03, "Ge2": -0.03, "Ge3": -0.15}, "mean_basin_volumes_Å3": {"Ca": 13.4, "Ir": 24.3, "In": 22.7, "Ge": 19.8}}, "structure": {"cell": {"a": 10.656, "b": 4.165, "c": 7.106, "beta": 90.57}, "sites": [["Ca", "2a", 0, 0, 0], ["Ca", "2a", 0.1388, 0, 0.5314], ["Ir", "2a", 0.2744, 0, 0.0163], ["Ir", "2a", 0.8543, 0, 0.5462], ["In", "2a", 0.436, 0, 0.3187], ["Ge", "2a", 0.4106, 0, 0.7226], ["Ge", "2a", 0.7148, 0, 0.8351], ["Ge", "2a", 0.7305, 0, 0.2314]], "relaxed_in": "r²SCAN", "starting_structure": "a calculated one from the Open Quantum Materials Database"}, "ground_state": {"method": "r²SCAN", "program": "our DFT code", "energy_above_hull_meV_per_atom": 73, "magnetic_order": "none"}, "run_times": {"this_property": ["Our DFT code, r²SCAN single point with Bader charges (8 atoms, 576 k-points): 20 s on 16 vCPUs (AMD EPYC)."]}}